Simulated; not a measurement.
{"formula": "Cu4SnP10", "space_group": "R3m", "property": "point defect", "of": {"defect": "Sn vacancy"}, "method": {"name": "r²SCAN supercell at one k-point, searched from several starting structures in PBEsol, corrected for its size, and set against HSE06's band edges", "program": "VASP 6.6.1, with our DFT code for the band edges and the permittivity, and pydefect 0.10.1 for the correction", "known_error": "This sort of defect wasn't checked systematically, but donors' levels deeper than 0.1 eV were 0.4 eV from measured ones on average, and anion vacancies' 0.6 eV; formation energies were 0.5 eV off for Schottky and Frenkel pairs, nearly all in halides, and a like calculation of neutral oxygen vacancies was 0.8 eV off."}, "notes": ["Charges from +2 to −2 were calculated, in a supercell of 60 atoms whose images lie 10.3 Å apart. There, at one mean-value k-point, away from Γ, VASP relaxed eleven defect structures with PBEsol, and then, with r²SCAN, the best at each charge that the defect held. A relaxation stops, often at its first step in the second functional, once it is predicted to gain under 4 meV more in the first or 8 meV in the second, and that gain is counted. One that runs out of steps may have up to 50 meV left. The size correction (after Kumagai and Oba) uses a static permittivity of 15.1 to 16.4 by axis.", "Two or more of the vacancy's holes can bond the anions around it in many ways, and the search began from few of those. In our tests on cations' vacancies a wider one lowered some states by over 1 eV, and changed the stable charges of 25 of 38, mostly by adding a positive one low in the gap. So at the charges that hold that many holes the energy may be too high, and a stable charge or a level may be missing or wrong."], "values": {"host_band_gap_eV": 1.04, "stable_charges": [0, -1, -2], "further_charges_may_be_stable": true, "transition_levels": [{"charges": "0/-1", "above_valence_band_eV": 0.02, "below_conduction_band_eV": 1.02, "kind": "shallow acceptor"}, {"charges": "-1/-2", "above_valence_band_eV": 0.09, "below_conduction_band_eV": 0.95, "kind": "shallow acceptor"}], "formation_energy_with_fermi_level_at_valence_band_top_eV": {"0": 3.19, "-1": 3.21, "-2": 3.3}, "formation_energy_with_fermi_level_in_mid_gap_eV": 2.26, "growth_for_these_energies": {"favours_the_defect": "most", "chemical_potentials_from_elements_at_0_K_eV": {"Sn": -0.41}, "in_equilibrium_with": ["solid Cu₂P₇ from the Materials Project", "solid CuP₂ from the Materials Project"]}, "opposite_growth": {"chemical_potentials_from_elements_at_0_K_eV": {"Sn": 0.0}, "in_equilibrium_with": ["elemental Sn"], "adds_to_formation_energy_eV": 0.41}}, "structure": {"cell": {"a": 7.276, "c": 17.762}, "sites": [["Cu", "3a", 0, 0, 0], ["Cu", "9b", 0.1632, 0.8368, 0.2067], ["Sn", "3a", 0, 0, 0.4279], ["P", "3a", 0, 0, 0.873], ["P", "9b", 0.1631, 0.8369, 0.832], ["P", "9b", 0.1647, 0.8353, 0.7092], ["P", "9b", 0.1713, 0.8287, 0.3326]], "relaxed_in": "r²SCAN", "starting_structure": "a calculated one from the Materials Project"}, "ground_state": {"method": "r²SCAN", "program": "our DFT code", "energy_above_hull_meV_per_atom": 0, "magnetic_order": "none"}, "notes_on_the_results": {"notes": ["Aligned by the mean electrostatic potential, HSE06's valence-band top lies 0.39 eV below r²SCAN's, and its conduction-band bottom 0.05 eV above r²SCAN's, whose gap is 0.60 eV with the supercell's settings. These values leave out spin–orbit coupling, which hardly changes the ground state's gap. Unless it is said below, a deep level stays put while those edges move, so its depth changes by that edge's shift.", "The level (0/−1) is shallow: no deeper state of its hole was found by a search that began in PBEsol, and a hydrogen-like model with a calculated band mass of 0.43 free-electron masses binds it by roughly 0.023 eV. The level (−1/−2) is shallow: no deeper state of its hole was found by a search that began in PBEsol, and a hydrogen-like model with a calculated band mass of 0.43 free-electron masses binds it by roughly 0.091 eV.", "At a charge of −2, its 3 nearest P (at first 2.74 Å away) move about 0.05 Å inwards, and its 3 nearest Cu (at first 2.93 Å away) move about 0.35 Å outwards.", "The remaining notes are on the crystal's structure and ground state.", "At its size, the gap in r²SCAN is typically 20 to 40% too narrow, by our tests, and can be under half the real one."]}, "run_times": {"this_property": ["Our DFT code, r²SCAN single point (15 atoms, 50 k-points): 9 s on 4 vCPUs (Intel Xeon Platinum 8488C).", "Our DFT code, HSE06 single point with band energies (15 atoms, 4×4×4 k-mesh, bands at 2 k-points): 75 s on 16 vCPUs (AMD EPYC).", "Our DFT code, r²SCAN single point with band energies (15 atoms, 4×4×4 k-mesh, bands at 4 k-points): 8 s on 4 vCPUs (AMD EPYC).", "Our DFT code, r²SCAN DFPT Γ-point phonons, permittivity and Born charges with their ground state (15 atoms, 108 k-points, 6×6×6 k-mesh for the density and further k-points of its own for the field's response): 2.6 min on 16 vCPUs (AMD EPYC).", "pydefect, finite-size charge corrections, 9 runs: 2 to 4 s each on 4 vCPUs, summing to 23 s.", "Its runs, timed or not, include those on the perfect crystal, and any on an element, but not those behind its hull of competing phases."]}}